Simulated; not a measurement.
{"formula": "MgNi2O4", "space_group": "Cm", "property": "refractive index and optical absorption", "method": {"name": "r²SCAN+U by independent particles, moved to HSE06's gap, without excitons, local fields, phonons or spin–orbit coupling", "program": "dft", "known_error": "We have no test on magnets, and in our tests on 54 other crystals with direct gaps over 1.2 eV, it missed the refractive index measured below the gap by 3% on average."}, "notes": ["HSE06 can hold up moments and open a false gap in a compound that is really a metal, as many with one d electron or a mixed valence are.", "The onsets share the error of HSE06's gap. In our tests on 44 magnetic insulators of 3d metals, HSE06 missed the measured gap, mostly an edge of absorption, by 0.7 eV on average, and was usually too wide.", "Coordinates of k are in the reciprocal axes of the conventional cell.", "The remaining notes are on the crystal's structure and ground state.", "In our tests on oxides of divalent Mn or Ni, the gap in r²SCAN with a U was mostly too narrow, by up to 1.8 eV.", "r²SCAN+U can choose the wrong magnetic order, or give one to a crystal that really has none.", "With a U, an order of the d orbitals can distort a crystal far more than it really does."], "caution": "Some of these results are doubtful; see the notes after them.", "values": {"refractive_index_at_long_wavelengths": 2.54, "electronic_permittivity": 6.44, "refractive_index_at_589_nm": 3.01, "refractive_index_at_589_nm_by_polarisation": {"at 7° from c": 2.88, "along b": 3.02, "nearly perpendicular to the bc plane": 3.13}, "birefringence_at_long_wavelengths": 0.152, "birefringence_at_589_nm": 0.247, "abbe_number": null, "onset_of_direct_absorption_at_1_per_μm_eV": 1.82, "onset_above_band_gap_eV": 0.38, "onset_of_direct_absorption_at_10_per_μm_eV": 2.0, "direct_absorption_at_589_nm_per_μm": 13, "efficiency_of_an_ideal_solar_cell_0.5_μm_thick_by_direct_absorption_percent": 20.6}, "structure": {"cell": {"a": 10.057, "b": 5.797, "c": 14.3, "beta": 90.88}, "sites": [["Mg", "2a", 0, 0, 0], ["Mg", "2a", 0.0059, 0, 0.6173], ["Mg", "2a", 0.0133, 0, 0.2349], ["Mg", "2a", 0.3337, 0, 0.6661], ["Mg", "2a", 0.3491, 0, 0.9006], ["Mg", "2a", 0.6634, 0, 0.3343], ["Ni", "2a", 0.1715, 0, 0.45], ["Ni", "2a", 0.3384, 0, 0.2833], ["Ni", "2a", 0.5066, 0, 0.117], ["Ni", "2a", 0.6745, 0, 0.9502], ["Ni", "2a", 0.6759, 0, 0.568], ["Ni", "2a", 0.8427, 0, 0.7837], ["Ni", "4b", 0.0916, 0.2493, 0.7834], ["Ni", "4b", 0.2565, 0.2501, 0.117], ["Ni", "4b", 0.42, 0.2496, 0.4505], ["O", "2a", 0.0192, 0, 0.3722], ["O", "2a", 0.1552, 0, 0.7143], ["O", "2a", 0.1922, 0, 0.1851], ["O", "2a", 0.323, 0, 0.5288], ["O", "2a", 0.3555, 0, 0.0378], ["O", "2a", 0.4835, 0, 0.3816], ["O", "2a", 0.5286, 0, 0.8518], ["O", "2a", 0.6575, 0, 0.1964], ["O", "2a", 0.6935, 0, 0.7041], ["O", "2a", 0.8206, 0, 0.0486], ["O", "2a", 0.855, 0, 0.5202], ["O", "2a", 0.9944, 0, 0.8628], ["O", "4b", 0.0837, 0.2274, 0.5215], ["O", "4b", 0.0949, 0.2764, 0.0455], ["O", "4b", 0.2537, 0.2763, 0.8547], ["O", "4b", 0.2588, 0.2233, 0.3783], ["O", "4b", 0.4183, 0.2241, 0.1884], ["O", "4b", 0.4302, 0.2739, 0.7121]], "relaxed_in": "r²SCAN+U (U = 2.4 eV on Ni)", "starting_structure": "a calculated one from the Materials Project"}, "ground_state": {"method": "r²SCAN+U", "program": "dft", "energy_above_hull_meV_per_atom": 44, "magnetic_order": "ferrimagnetic"}, "notes_on_the_results": {"notes": ["Every transition is moved up by 1.16 eV, which makes the least direct gap 1.61 eV, as in HSE06. The band gap in HSE06 is 1.44 eV, and without phonons nothing is absorbed between the two.", "The transition across r²SCAN+U's least direct gap, at the zone-boundary point k = (0.5, 0.5, 0), is forbidden or nearly so: its Kane energy 2|p|²/m is under 0.01 eV. The first transition at that point whose mean Kane energy is 1 eV or more lies 2.00 eV higher.", "Some polarisation reaches 1 per μm at 1.79 eV, and at 1.88 eV all of them do, a spread of 0.09 eV. The first polarisation lies at 23° from c and the last at 23° from a, 90° apart.", "Up to 9 eV, the mean ε₂, smoothed by 0.1 eV, has peaks of 3.8 at 2.3 eV and 6.9 at 3.7 eV.", "Light of 589 nm lies above the direct gap, so the index there is the real part of a complex one, which we haven't tested and which can change fast with the wavelength. The mean index doesn't rise from 656 nm to 486, where it is 3.17 and 2.76, so it has no Abbe number.", "Sunlight (AM1.5G) offers 31.3 mA/cm² above the band gap of 1.44 eV, of which a film 500 nm thick on a mirror, with no reflection at its front, absorbs 19.8 by direct transitions. With only the radiative loss of a perfect absorber with that gap, a film's efficiency would be 20.6%. That is as uncertain as the absorption near the edge.", "The shift exceeds the gap that it corrects, so the strength of the absorption near the edge is uncertain. Where that absorption is strong, the index is uncertain too, even at long wavelengths. In a magnet one shift for all transitions is crude, and those within an ion's own shell, which colour many such crystals, are missing.", "The remaining notes are on the crystal's structure and ground state.", "The crystal's relaxation began in space group P3m1 with 42 atoms in the primitive cell, and didn't keep that symmetry.", "Another structure of this formula, one from our own calculations in space group Imma, lies 41 meV per atom below the crystal.", "In rougher runs, whose k-points may differ, another magnetic order lies only 3.9 meV per magnetic atom above the one that is given, and has a gap in r²SCAN+U that is about 0.3 eV wider."]}, "run_times": {"this_property": ["HSE06 single point with band energies (42 atoms, 24 k-points, bands at 3 k-points, spin-polarised): 2.5 min on 32 vCPUs (AMD EPYC).", "r²SCAN+U single point with independent-particle optics (42 atoms, 120 k-points, 60-point k-mesh for the optics, 376 bands, k·p interpolation between the k-points, spin-polarised): 4.2 min on 16 vCPUs (AMD EPYC).", "r²SCAN+U single point with independent-particle optics (42 atoms, 120 k-points, 1 k-point for the optics, 107 empty bands, spin-polarised): 7.3 min on 16 vCPUs (AMD EPYC).", "Together these used 4.4 vCPU-hours."]}}